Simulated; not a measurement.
{"formula": "K2Pa2S5", "space_group": "Cmce", "property": "magnetic ground state among collinear orders", "method": {"name": "r²SCAN+rVV10", "program": "dft", "known_error": "On compounds of Ce, Yb and the actinides in our tests, it told rightly whether a magnet has a net moment or is an antiferromagnet in 29 of 41, and gave moments to 30 of 43 that have no magnetic order. Its competing phases and elements may have used any of our builds. Put on one zero, their energies agreed within 0.13 meV per atom in nine of ten, but about one magnetic run in fifty ended in another state."}, "notes": ["The moments are spins alone, and a site's is that within a sphere whose radius is about 0.4 of its atom's shortest bond.", "A label such as S1 counts that element's sites, in the structure's order.", "The values with spin–orbit coupling rest on a further run, with no atom moved and the spins started along c. All the others leave it out.", "Few compounds of Pa have been made, so a missing competing phase is likelier than usual.", "A partly filled 5f shell has several states in r²SCAN, and a calculation can end in one that is up to 0.1 eV per atom above the lowest, with another gap and another ranking of the magnetic orders.", "The moments on protactinium are the spins alone, without the orbital moment, which opposes the spin and is usually as large or larger. The real moments on protactinium, and their order, may be quite different, or they may vanish.", "r²SCAN puts the filled 5f levels of protactinium too high and the empty ones too low, so the real gap may be much wider than r²SCAN's.", "The ground state's two gaps alone don't show whether spin–orbit coupling has inverted the bands."], "caution": "Some of these results are doubtful; see the notes after them.", "values": {"magnetic_order": "ferromagnetic", "kind_of_order_is_decided_in_this_method": false, "net_moment_μB_per_formula_unit": 2.0, "magnetisation_T": 0.11, "site_moments_μB": {"Pa": 0.79, "S1": -0.03}, "with_spin_orbit": {"sizes_of_spin_moments_μB": {"Pa": 0.71}, "net_spin_moment_μB_per_formula_unit": 1.85}, "without_it_on_the_same_k_points": {"sizes_of_spin_moments_μB": {"Pa": 0.79}, "net_spin_moment_μB_per_formula_unit": 2.0}}, "structure": {"cell": {"a": 15.268, "b": 7.602, "c": 7.606}, "sites": [["K", "8d", 0.2069, 0, 0], ["Pa", "8f", 0, 0.1594, 0.3405], ["S", "4a", 0, 0, 0], ["S", "16g", 0.114, 0.1468, 0.6465]], "relaxed_in": "r²SCAN+rVV10", "starting_structure": "a calculated one from the Alexandria database"}, "ground_state": {"method": "r²SCAN+rVV10", "program": "dft", "energy_above_hull_meV_per_atom": 0}, "notes_on_the_results": {"notes": ["By their coarse meshes of k-points, the list's energies can be several meV off.", "The magnetic order is undecided, since the lowest states are too close to rank with confidence. One of them has opposed spins and no net moment, and the values are for another. The pairs that S bridges at over 140° are Pa–S–Pa at 5.72 Å (180°).", "This is the lowest state found from 13 collinear starts. The list's distances and energies, per Pa, are from rougher runs with fewer k-points, on the structure relaxed from parallel spins. With the full k-points, and relaxed only where that promised a gain, the best other state lies 0.1 meV per Pa higher. The list leaves out further states, from +44 up."]}}